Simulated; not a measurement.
{"formula": "Y2MnSi2", "space_group": "C2/m", "property": "relaxed structure and formation energy", "method": {"name": "r²SCAN", "program": "dft", "known_error": "On magnetic metals in our tests, it missed measured formation enthalpies by 0.08 eV per atom and volumes by 2% on average. Its competing phases and elements may have used one too. Put on one zero, their energies agreed within 0.13 meV per atom in nine of ten, but about one magnetic run in fifty ended in another state."}, "notes": ["A learned potential took the relaxation's first steps, and DFT finished it. No distortion of lower symmetry was looked for, except any that an order of spins or orbitals brings, so the crystal may be unstable against one.", "The hull is built from a list of measured and predicted phases of these elements, in the same method. Most of those were relaxed by a learned potential and then loosely by DFT, which in a few left the potential's cell as it was.", "In our tests the cohesive energies of 22 transition metals missed by 0.4 eV per atom on average, and a compound carries its elements' errors in proportion.", "A label such as Y1 counts that element's sites, in the structure's order.", "The formation energy is relative to hcp Y (ferromagnetic in r²SCAN, unlike the real metal; the moments lower that metal by about 40 meV per Y atom), antiferromagnetic δ-Mn (lower in r²SCAN than its usual form) and diamond Si.", "Our list of phases has no other structure of this formula, so none was compared.", "r²SCAN can give a metal moments that are too large, or that the real one lacks, and can choose the wrong order."], "caution": "Some of these results are doubtful; see the notes after them.", "values": {"formation_energy_eV_per_atom": -0.781, "energy_above_hull_meV_per_atom": 0, "cohesive_energy_eV_per_atom": 4.94, "band_gap_eV": 0.0, "states_at_fermi_level_per_eV_per_atom": 0.14, "unenhanced_sommerfeld_coefficient_mJ_per_K2_per_mol_of_atoms": 0.33, "density_g_per_cm3": 4.75, "volume_Å3_per_atom": 20.2, "magnetic_order": "antiferromagnetic", "kind_of_order_is_decided_in_this_method": true, "net_moment_μB_per_formula_unit": 0.0, "dimensions_of_bonding": 3, "is_polar": false, "nearest_neighbours_Å": {"Si–Si": 2.44, "Mn–Si": 2.48, "Y–Si": 2.94}, "neighbours": {"Y1": "6 Si (2 at 2.94, 2 at 3.03 and 2 at 3.05 Å), 4 Mn (2 at 3.12 and 2 at 3.15 Å) and 4 Y (1 at 3.53, 1 at 3.63 and 2 at 3.66 Å) [1 more Si at 3.58 Å]", "Y2": "6 Si at 2.95 to 3.22 Å, 2 Mn at 3.25 Å and 6 Y at 3.58 to 3.69 Å", "Mn": "4 Si (2 at 2.48, 1 at 2.55 and 1 at 2.64 Å), 6 Y (2 at 3.12, 2 at 3.15 and 2 at 3.25 Å) and 2 Mn at 3.21 Å", "Si1": "3 Mn (2 at 2.48 and 1 at 2.55 Å), 1 Si at 2.61 Å and 5 Y (1 at 2.95, 2 at 3.03 and 2 at 3.05 Å) [1 more Y at 3.58 Å]", "Si2": "1 Si at 2.44 Å, 1 Mn at 2.64 Å and 7 Y at 2.94 to 3.22 Å"}, "lowest_mixture_of_other_formulas": [{"formula": "Y3Mn2Si3", "space_group": "Cmcm", "share_of_atoms": 0.8, "formation_energy_eV_per_atom": -0.74, "structure_is_from": "our own calculations"}, {"formula": "YSi", "space_group": "Cmcm", "share_of_atoms": 0.2, "formation_energy_eV_per_atom": -0.9, "structure_is_from": "the Materials Project"}], "energy_above_that_mixture_meV_per_atom": -9}, "structure": {"cell": {"a": 10.788, "b": 4.211, "c": 10.064, "beta": 117.93}, "sites": [["Y", "4i", 0.005, 0, 0.1777], ["Y", "4i", 0.1871, 0, 0.6068], ["Mn", "4i", 0.274, 0, 0.1305], ["Si", "4i", 0.3633, 0, 0.9367], ["Si", "4i", 0.4892, 0, 0.6154]], "relaxed_in": "r²SCAN", "before_relaxation": {"source": "a calculated one, made by putting other elements into a structure from the Materials Project or the Crystallography Open Database and relaxing it with the learned potential PET-OMat", "space_group": "C2/m", "cell": {"a": 10.764, "b": 4.147, "c": 10.025, "beta": 118.7}, "sites": [["Y", "4i", 0.0048, 0, 0.1768], ["Y", "4i", 0.1876, 0, 0.608], ["Mn", "4i", 0.2731, 0, 0.1236], ["Si", "4i", 0.3591, 0, 0.9378], ["Si", "4i", 0.4935, 0, 0.6204]]}}, "notes_on_the_results": {"notes": ["The states at the Fermi level are averaged over about 0.1 eV. Its bands overlap so little that this average may be what gives it most of them, so they and the Sommerfeld coefficient are only rough.", "The relaxed crystal is itself among the listed phases, one from Alexandria.", "It has no gap, as the valence and conduction bands overlap, by at least 0.10 eV."]}, "run_times": {"relaxation_and_ground_state": ["The learned potential PET-OMat, first guess at the structure, which DFT may not use (10 atoms): 11 s on 4 vCPUs (AMD EPYC).", "r²SCAN single point (10 atoms, 72 k-points, spin-polarised): 13 s on 4 vCPUs (AMD EPYC).", "r²SCAN single point, 17 runs (spin-polarised): from 10 s (10 atoms, 240 k-points, light settings) to 42 s (10 atoms, 480 k-points) on 16 vCPUs (AMD EPYC), summing to 5.8 min.", "r²SCAN relaxation, 3 runs (spin-polarised, 6 steps): from 26 s to 40 s (both of those: 10 atoms, 225 k-points) on 16 vCPUs (AMD EPYC), summing to 92 s.", "r²SCAN single point with band energies, 2 runs (10 atoms, 480 k-points, spin-polarised): 33 s (bands at 23 k-points) and 62 s (bands at 315 k-points) on 16 vCPUs (AMD EPYC).", "Together these used 2.4 vCPU-hours."]}}